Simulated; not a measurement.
{"formula": "Ag4AuF", "space_group": "P4/mmm", "property": "relaxed structure and formation energy", "method": {"name": "r²SCAN", "program": "dft", "known_error": "On alloys and other crystals with few anions or none in our tests, it missed measured formation enthalpies by 0.05 eV per atom and volumes by 1.5% on average. Its competing phases and elements may have used any of our builds. Put on one zero, their energies agreed within 0.13 meV per atom in nine of ten, but about one magnetic run in fifty ended in another state."}, "notes": ["A learned potential took the relaxation's first steps, and DFT finished it. No distortion of lower symmetry was looked for, except any that an order of spins or orbitals brings, so the crystal may be unstable against one.", "The values with spin–orbit coupling rest on a further run, with no atom moved. All the others leave it out.", "The hull is built from a list of measured and predicted phases of these elements, in the same method. Most of those were relaxed by a learned potential and then loosely by DFT, which in a few left the potential's cell as it was.", "In our tests the cohesive energies of 22 transition metals missed by 0.4 eV per atom on average, and a compound carries its elements' errors in proportion.", "The states at the Fermi level are averaged over about 0.1 eV.", "A label such as Ag1 counts that element's sites, in the structure's order.", "The formation energy is relative to fcc Ag, fcc Au and F₂ molecules.", "Our list of phases has no other structure of this formula, so none was compared."], "structure": {"cell": {"a": 2.887, "c": 11.479}, "sites": [["Ag", "2g", 0, 0, 0.3597], ["Ag", "2h", 0.5, 0.5, 0.1821], ["Au", "1a", 0, 0, 0], ["F", "1d", 0.5, 0.5, 0.5]], "relaxed_in": "r²SCAN", "before_relaxation": {"source": "a calculated one from the Alexandria database", "space_group": "P4/mmm", "cell": {"a": 2.929, "c": 11.639}, "sites": [["Ag", "2g", 0, 0, 0.359], ["Ag", "2h", 0.5, 0.5, 0.1817], ["Au", "1a", 0, 0, 0], ["F", "1d", 0.5, 0.5, 0.5]]}}, "values": {"formation_energy_eV_per_atom": -0.428, "energy_above_hull_meV_per_atom": 28, "cohesive_energy_eV_per_atom": 3.06, "band_gap_eV": 0.0, "states_at_fermi_level_per_eV_per_atom": 0.2, "unenhanced_sommerfeld_coefficient_mJ_per_K2_per_mol_of_atoms": 0.48, "density_g_per_cm3": 11.24, "volume_Å3_per_atom": 15.94, "magnetic_order": "none", "formation_energy_with_spin_orbit_eV_per_atom": -0.426, "band_gap_with_spin_orbit_eV": 0.0, "states_at_fermi_level_with_spin_orbit_per_eV_per_atom": 0.2, "dimensions_of_bonding": 3, "is_polar": false, "nearest_neighbours_Å": {"Ag–F": 2.6, "Ag–Ag": 2.88, "Au–Au": 2.89}, "neighbours": {"Ag1": "4 F at 2.60 Å and 8 Ag (4 at 2.88 and 4 at 2.89 Å)", "Ag2": "8 Ag (4 at 2.88 and 4 at 2.89 Å) and 4 Au at 2.92 Å [cuboctahedron]", "Au": "4 Au at 2.89 Å and 8 Ag at 2.92 Å [cuboctahedron]", "F": "8 Ag at 2.60 Å [FAg₈ cube]"}, "lowest_mixture_of_other_formulas": [{"formula": "Ag2F", "space_group": "P-3m1", "share_of_atoms": 0.5, "formation_energy_eV_per_atom": -0.847, "structure_is_from": "the Materials Project"}, {"formula": "Ag3Au", "space_group": "Pm-3m", "share_of_atoms": 0.267, "formation_energy_eV_per_atom": -0.059, "structure_is_from": "the Materials Project"}, {"formula": "Ag4Au3", "space_group": "Immm", "share_of_atoms": 0.233, "formation_energy_eV_per_atom": -0.074, "structure_is_from": "Alexandria"}], "energy_above_that_mixture_meV_per_atom": 28}, "notes_on_the_results": {"notes": ["Through its 4 F, Ag1 shares a face with 1 Ag, edges with 8 Ag, and corners with 8 Ag (Ag–F–Ag 103 to 180°). That count leaves out Au.", "No lower state came from starting with parallel spins."]}, "run_times": {"relaxation_and_ground_state": ["The learned potential PET-MAD, first guess at the structure, which DFT may not use (6 atoms): 12 s on 4 vCPUs (AMD EPYC).", "r²SCAN single point, 4 runs (6 atoms): from 6 s (324 k-points, light settings) to 10 s (324 k-points, spin-polarised, light settings) on 4 vCPUs (AMD EPYC), summing to 34 s.", "r²SCAN relaxation (6 atoms, 392 k-points, 8 steps): 20 s on 4 vCPUs (AMD EPYC).", "r²SCAN relaxation (6 atoms, 864 k-points, 7 steps): 11 s on 16 vCPUs (AMD EPYC).", "r²SCAN single point with band energies (6 atoms, 484 k-points, bands at 207 k-points): 18 s on 4 vCPUs (AMD EPYC).", "r²SCAN single point with density of states (6 atoms, 200 k-points, 1,600-point k-mesh for the density of states): 14 s on 4 vCPUs (AMD EPYC).", "r²SCAN+SOC single point with density of states (6 atoms, 200 k-points, 1,600-point k-mesh for the density of states): 15 s on 16 vCPUs (AMD EPYC).", "Together these used 13 vCPU-minutes."]}}